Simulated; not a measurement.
{"formula": "BaAu2GeSe4", "space_group": "I222", "property": "infrared spectrum", "method": {"name": "r²SCAN+rVV10, from the harmonic vibrations at Γ and the Born charges, with the response to a field in r²SCAN", "program": "dft", "known_error": "In our tests of r²SCAN on 200 measured infrared and Raman lines of 41 crystals, half of the frequencies were within 1.6% and nine in ten within 7%, soft ones worst, but no intensity was compared with a measurement."}, "notes": ["By symmetry, the optical modes are 4A, seen in Raman spectra alone; and 5B1 + 6B2 + 6B3, seen in both Raman and infrared spectra.", "Only a few kinds of bond are examined in naming a mode's motion, so it may also stretch others.", "The lines are at their harmonic, transverse frequencies. Stability away from Γ wasn't calculated. Intensities are areas, averaged over directions and for a mole of the formula as it's written. A relative one has the largest as 100, and is null where symmetry forbids the line. Brackets give the direction of the field that is absorbed. Only the main shares of the kinetic energy are given.", "The values leave out spin–orbit coupling."], "caution": "The crystal's structure or ground state is in some doubt; see the notes after the results.", "structure": {"cell": {"a": 6.685, "b": 7.936, "c": 8.295}, "sites": [["Ba", "2a", 0, 0, 0], ["Au", "4j", 0, 0.5, 0.1761], ["Ge", "2c", 0, 0, 0.5], ["Se", "8k", 0.2, 0.1769, 0.6668]], "relaxed_in": "r²SCAN+rVV10", "starting_structure": "a calculated one, made by putting other elements into a structure from the Materials Project or the Crystallography Open Database and relaxing it with the learned potential PET-OMat"}, "values": {"infrared_active_lines": 17, "strongest_line_cm-1": 259, "its_intensity_km_per_mol": 228, "total_intensity_km_per_mol": 876, "highest_polar_longitudinal_frequency_cm-1": 280, "lines": [{"frequency_cm-1": 28, "symmetry": "B2 (∥ b)", "relative_intensity": 7, "raman_active": true, "kinetic_energy": "Ba 46%, Se 27%, Au 26%"}, {"frequency_cm-1": 28, "symmetry": "B3 (∥ a)", "relative_intensity": 6, "raman_active": true, "kinetic_energy": "Ba 52%, Se 30%, Au 17%"}, {"frequency_cm-1": 48, "symmetry": "B3 (∥ a)", "relative_intensity": 0, "raman_active": true, "kinetic_energy": "Au 86%"}, {"frequency_cm-1": 56, "symmetry": "B1 (∥ c)", "relative_intensity": 3, "raman_active": true, "kinetic_energy": "Au 52%, Ba 31%"}, {"frequency_cm-1": 64, "symmetry": "B2 (∥ b)", "relative_intensity": 5, "raman_active": true, "kinetic_energy": "Au 73%, Se 20%"}, {"frequency_cm-1": 68, "symmetry": "B2 (∥ b)", "relative_intensity": 8, "raman_active": true, "kinetic_energy": "Se 41%, Ge 23%, Au 20%"}, {"frequency_cm-1": 79, "symmetry": "A", "relative_intensity": null, "raman_active": true, "kinetic_energy": "Au 99%"}, {"frequency_cm-1": 94, "symmetry": "B1 (∥ c)", "relative_intensity": 12, "raman_active": true, "kinetic_energy": "Ba 38%, Se 36%, Ge 22%"}, {"frequency_cm-1": 104, "symmetry": "B3 (∥ a)", "relative_intensity": 18, "raman_active": true, "kinetic_energy": "Se 75%, Ba 22%"}, {"frequency_cm-1": 109, "symmetry": "B2 (∥ b)", "relative_intensity": 23, "raman_active": true, "kinetic_energy": "Se 77%, Ba 22%"}, {"frequency_cm-1": 119, "symmetry": "A", "relative_intensity": null, "raman_active": true, "kinetic_energy": "Se 100%"}, {"frequency_cm-1": 120, "symmetry": "B3 (∥ a)", "relative_intensity": 1, "raman_active": true, "kinetic_energy": "Se 52%, Ge 34%"}, {"frequency_cm-1": 140, "symmetry": "B1 (∥ c)", "relative_intensity": 52, "raman_active": true, "kinetic_energy": "Se 76%, Ba 17%"}, {"frequency_cm-1": 186, "symmetry": "B1 (∥ c)", "relative_intensity": 3, "raman_active": true, "kinetic_energy": "Se 99%", "motion": "stretches Au–Se"}, {"frequency_cm-1": 186, "symmetry": "A", "relative_intensity": null, "raman_active": true, "kinetic_energy": "Se 100%", "motion": "stretches Au–Se"}, {"frequency_cm-1": 195, "symmetry": "A", "relative_intensity": null, "raman_active": true, "kinetic_energy": "Se 100%"}, {"frequency_cm-1": 218, "symmetry": "B3 (∥ a)", "relative_intensity": 34, "raman_active": true, "kinetic_energy": "Se 61%, Au 38%", "motion": "stretches Au–Se"}, {"frequency_cm-1": 224, "symmetry": "B2 (∥ b)", "relative_intensity": 14, "raman_active": true, "kinetic_energy": "Se 63%, Au 37%", "motion": "stretches Au–Se"}, {"frequency_cm-1": 259, "symmetry": "B3 (∥ a)", "relative_intensity": 100, "raman_active": true, "kinetic_energy": "Ge 56%, Se 44%", "motion": "stretches Ge–Se"}, {"frequency_cm-1": 271, "symmetry": "B1 (∥ c)", "relative_intensity": 55, "raman_active": true, "kinetic_energy": "Ge 61%, Se 39%", "motion": "stretches Ge–Se"}, {"frequency_cm-1": 272, "symmetry": "B2 (∥ b)", "relative_intensity": 43, "raman_active": true, "kinetic_energy": "Ge 61%, Se 39%", "motion": "stretches Ge–Se"}]}, "ground_state": {"method": "r²SCAN+rVV10", "program": "dft", "energy_above_hull_meV_per_atom": 12, "magnetic_order": "none"}, "notes_on_the_results": {"notes": ["The Born charges, as means over directions and each element's atoms, are 2.90 for Ba, 0.47 for Au, 2.55 for Ge and −1.60 for Se. A line's dipole needn't follow from the mean Born charges, since their principal values run from 2.23 to 3.35 for Ba, from −0.02 to 1.04 for Au, from 1.70 to 3.30 for Ge and from −2.04 to −1.27 for Se.", "The remaining notes are on the crystal's structure and ground state.", "At its size, the gap in r²SCAN+rVV10 is typically 20 to 40% too narrow, by our tests, and can be under half the real one."]}, "run_times": {"this_property": ["r²SCAN+rVV10 finite-difference Γ-point phonons with their ground state, 2 runs (8 atoms): 92 s (192 k-points) and 4.5 min (9×9×9 k-mesh) on 16 vCPUs (AMD EPYC).", "r²SCAN DFPT permittivity and Born charges with their ground state (8 atoms, 192 k-points, 8×8×8 k-mesh for the density and further k-points of its own for the field's response): 3.2 min on 4 vCPUs (Intel Xeon 6975P-C).", "Together these used 1.8 vCPU-hours."]}}